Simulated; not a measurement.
{"formula": "Na4Ni3Sb2O10", "space_group": "C2/m", "property": "relaxed structure and formation energy", "method": {"name": "r²SCAN+U (U = 2.4 eV on Ni)", "program": "dft", "known_error": "On oxides and halides with a U in our tests, it missed measured formation enthalpies by 0.03 eV per atom and volumes by 1% on average. Its competing phases and elements may have used any of our builds. Put on one zero, their energies agreed within 0.13 meV per atom in nine of ten, but about one magnetic run in fifty ended in another state."}, "notes": ["A learned potential took the relaxation's first steps, and DFT finished it. No distortion of lower symmetry was looked for, except any that an order of spins or orbitals brings, so the crystal may be unstable against one.", "The values with spin–orbit coupling rest on a further run, with no atom moved and the spins started along c. All the others leave it out.", "The hull is built from a list of measured and predicted phases of these elements, in the same method. Most of those were relaxed by a learned potential and then loosely by DFT, which in a few left the potential's cell as it was.", "The energies of the metals with a U, and of O₂, F₂ and Cl₂, each have a shift that is fitted to measured formation enthalpies.", "A label such as Na1 counts that element's sites, in the structure's order.", "The formation energy is relative to bcc Na, Ni's fitted energy, rhombohedral Sb and O₂'s fitted energy.", "Our list of phases has no other structure of this formula, so none was compared.", "The relaxed crystal is itself among the listed phases, one from the Materials Project.", "Its gap is called direct or indirect in the zone of the magnetic cell, which is twice as large as the crystal's primitive cell and folds its bands.", "In our tests on oxides of divalent Mn or Ni, the gap in r²SCAN with a U was mostly too narrow, by up to 1.8 eV.", "r²SCAN+U can choose the wrong magnetic order, or give one to a crystal that really has none."], "structure": {"cell": {"a": 5.265, "b": 15.297, "c": 5.646, "beta": 107.07}, "sites": [["Na", "4g", 0, 0.0941, 0], ["Na", "4g", 0, 0.3001, 0], ["Ni", "2c", 0, 0, 0.5], ["Ni", "4h", 0, 0.1998, 0.5], ["Sb", "4h", 0, 0.3969, 0.5], ["O", "4i", 0.2807, 0, 0.3052], ["O", "8j", 0.228, 0.3054, 0.7089], ["O", "8j", 0.2427, 0.1017, 0.6936]], "relaxed_in": "r²SCAN+U (U = 2.4 eV on Ni)", "before_relaxation": {"source": "a calculated one from the Materials Project", "space_group": "C2/m", "cell": {"a": 5.318, "b": 15.483, "c": 5.736, "beta": 106.99}, "sites": [["Na", "4g", 0, 0.0945, 0], ["Na", "4g", 0, 0.3015, 0], ["Ni", "2c", 0, 0, 0.5], ["Ni", "4h", 0, 0.1999, 0.5], ["Sb", "4h", 0, 0.3969, 0.5], ["O", "4i", 0.2796, 0, 0.3056], ["O", "8j", 0.228, 0.3052, 0.7086], ["O", "8j", 0.2418, 0.1018, 0.6929]]}}, "values": {"formation_energy_eV_per_atom": -1.698, "energy_above_hull_meV_per_atom": 18, "band_gap_eV": 2.77, "gap_is_direct": false, "least_direct_gap_eV": 2.79, "density_g_per_cm3": 5.13, "volume_Å3_per_atom": 11.44, "magnetic_order": "antiferromagnetic", "kind_of_order_is_decided_in_this_method": true, "net_moment_μB_per_formula_unit": 0.0, "formation_energy_with_spin_orbit_eV_per_atom": -1.693, "band_gap_with_spin_orbit_eV": 2.77, "dimensions_of_bonding": 3, "is_polar": false, "nearest_neighbours_Å": {"Sb–O": 1.97, "Ni–O": 2.06, "Na–O": 2.3}, "neighbours": {"Na1": "6 O (4 at 2.39 and 2 at 2.44 Å) [NaO₆ octahedron, angles 77 to 106°]", "Na2": "6 O (2 at 2.30, 2 at 2.39 and 2 at 2.44 Å) [NaO₆ octahedron, angles 76 to 102°]", "Ni1 and Ni2": "6 O at 2.06 to 2.15 Å [NiO₆ octahedron, angles 82 to 98°]", "Sb": "6 O (2 at 1.97, 2 at 1.99 and 2 at 2.07 Å) [SbO₆ octahedron, angles 81 to 94°]", "O1": "2 Sb at 2.07 Å, 1 Ni at 2.08 Å and 2 Na at 2.39 Å", "O2": "1 Sb at 1.99 Å, 2 Ni at 2.11 and 2.15 Å and 3 Na (1 at 2.30, 1 at 2.39 and 1 at 2.44 Å)", "O3": "1 Sb at 1.97 Å, 2 Ni at 2.06 and 2.10 Å and 2 Na at 2.39 and 2.44 Å"}, "shortest_distances_of_other_pairs_Å": {"Na–Na": 2.88, "Ni–Sb": 3.02, "Ni–Ni": 3.05, "Sb–Sb": 3.15, "Na–Ni": 3.17, "Na–Sb": 3.19}, "lowest_mixture_of_other_formulas": [{"formula": "Na3Ni2SbO6", "space_group": "C2/m", "share_of_atoms": 0.632, "formation_energy_eV_per_atom": -1.728, "structure_is_from": "the Materials Project"}, {"formula": "NaSbO3", "space_group": "R-3", "share_of_atoms": 0.263, "formation_energy_eV_per_atom": -1.877, "structure_is_from": "the Materials Project"}, {"formula": "NiO", "space_group": "Fm-3m", "share_of_atoms": 0.105, "formation_energy_eV_per_atom": -1.234, "structure_is_from": "the Materials Project"}], "energy_above_that_mixture_meV_per_atom": 18}, "notes_on_the_results": {"notes": ["Through its 6 O, Na1 shares edges with 4 Na, 4 Ni and 2 Sb, and corners with 2 Ni and 4 Sb. Through its 6 O, Na2 shares edges with 5 Na, 4 Ni and 2 Sb, and corners with 4 Ni and 2 Sb. Through its 6 O, Ni1 shares edges with 4 Na, 2 Ni and 4 Sb, and corners with 4 Na. Through its 6 O, Ni2 shares edges with 6 Na, 3 Ni and 3 Sb, and corners with 4 Na. Through its 6 O, Sb shares edges with 4 Na, 5 Ni and 1 Sb, and corners with 6 Na.", "Occupations of the d shells' natural orbitals, out of 1 for each spin, with U = 2.4 eV on Ni: Ni1, majority 1.00 × 5 and minority 1.00, 0.99 × 2, 0.16, 0.15; Ni2, majority 1.00 × 5 and minority 1.00 × 3, 0.15 × 2."]}, "run_times": {"relaxation_and_ground_state": ["r²SCAN+U single point, 6 runs (19 atoms, 48 k-points): from 11 s (light settings) to 42 s (spin-polarised, light settings) on 4 vCPUs (Intel Xeon), summing to 2.7 min.", "r²SCAN+U single point, 14 runs (spin-polarised): from 11 s (38 atoms, 24 k-points, light settings) to 70 s (38 atoms, 120 k-points) on 16 vCPUs (Intel Xeon), summing to 5.0 min.", "r²SCAN+U relaxation (19 atoms, 48 k-points, spin-polarised, 6 steps): 28 s on 16 vCPUs (Intel Xeon).", "r²SCAN+U single point with band energies, 3 runs (38 atoms, spin-polarised): from 25 s (16 k-points, bands at 13 k-points) to 3.5 min (120 k-points, bands at 114 k-points) on 16 vCPUs (Intel Xeon), summing to 5.2 min.", "r²SCAN+U+SOC single point with band energies (38 atoms, 16 k-points, bands at 13 k-points): 2.4 min on 16 vCPUs (Intel Xeon).", "Together these used 3.7 vCPU-hours."]}}